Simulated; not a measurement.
{"formula": "GeN2", "space_group": "Pa-3", "property": "surface energy and band edges", "of": {"face": "(2 1 0)", "termination": "half a plane of N, with half a plane of Ge at 0.19 Å, half a plane of N at 0.38 Å and N at 0.67 Å beneath it as cut"}, "method": {"name": "r²SCAN on a slab, with HSE06 for the band edges that are marked so", "program": "dft", "known_error": "In our tests on ten faces, ionisation energies were on average 0.4 eV off in HSE06 and 0.8 in r²SCAN, and up to 1.1 and 1.7 too low (MgO), and seven faces' affinities 0.3 and 0.4 eV off on average, and up to 0.9 and 1.2; the surface energy is untested."}, "notes": ["The band edges given are the crystal's own.", "Broken Ge–N bonds may be left dangling, and a face that rebonds can have a far lower energy and other band edges.", "The surface stress is rough: in our test on one face of a metal, it went from 0.8 to 1.9 N/m with the mesh and the thickness.", "The cut isn't flat, but goes round some atoms.", "The cut breaks 24.5 Ge–N (2.01 Å) bonds per nm², for the two new faces together.", "The slab is bare and stoichiometric. A learned potential (PET-OMat) chose its cut and starting positions, from which r²SCAN relaxed it, with its middle held. A reconstruction may have been missed.", "The remaining notes are on the crystal's structure and ground state.", "The gap in r²SCAN is typically 20 to 30% too narrow, by our tests."], "caution": "Some of these results are doubtful; see the notes after them.", "structure": {"cell": {"a": 4.678}, "sites": [["Ge", "4a", 0, 0, 0], ["N", "8c", 0.4103, 0.4103, 0.4103]], "relaxed_in": "r²SCAN", "starting_structure": "a calculated one from the Open Quantum Materials Database", "slab": {"atoms": 96, "thickness_A": 16.7, "surface_cell": {"a": 4.68, "b": 10.46, "gamma": 90.0}}}, "values": {"surface_energy_J_per_m2": 2.64, "ionisation_energy_eV": 5.88, "electron_affinity_eV": 2.91, "ionisation_energy_hse06_eV": 6.3, "electron_affinity_hse06_eV": 2.44, "work_function_eV": 4.95, "gap_at_face_eV": 0.0, "tensile_surface_stress_averaged_over_directions_N_per_m": -1.3, "outer_atoms_move_out_from_slab_middle_A": {"N": -0.04}}, "ground_state": {"method": "r²SCAN", "program": "dft", "energy_above_hull_meV_per_atom": 325, "magnetic_order": "none"}, "notes_on_the_results": {"notes": ["The face has states of its own at the Fermi level. Moments or a larger reconstruction could open a gap and lower the energy.", "HSE06 was run on a mesh that is coarse for a slab with no gap, so its band edges are less sure."]}, "run_times": {"this_property": ["The learned potential PET-OMat, first guess at the structure, which DFT may not use (12 atoms): 6 s on 4 vCPUs (AMD EPYC).", "The learned potential PET-OMat, screening and relaxations of candidate slabs, 3 runs (at most 128 atoms): from 7.5 min (1 face) to 12 min (9 faces) on 16 vCPUs (AMD EPYC), summing to 27 min.", "r²SCAN relaxation in a fixed cell (36 atoms, 16 k-points, cell with vacuum, 6 steps): 39 s on 4 vCPUs (AMD EPYC 9R45).", "r²SCAN relaxation in a fixed cell, 7 runs (cell with vacuum): from 19 s (60 atoms, 16 k-points, 3 steps) to 2.8 min (96 atoms, 32 k-points, 6 steps) on 16 vCPUs, summing to 9.1 min.", "r²SCAN single point, 5 runs: from 4 s (12 atoms, 150 k-points) to 97 s (60 atoms, 25 k-points, cell with vacuum) on 4 vCPUs, summing to 3.2 min.", "r²SCAN single point, 7 runs: from 18 s (12 atoms, 2,232 k-points) to 3.3 min (96 atoms, 72 k-points, cell with vacuum) on 16 vCPUs, summing to 8.8 min.", "r²SCAN single point with band energies (60 atoms, 25 k-points, bands at 28 k-points, cell with vacuum): 52 s on 16 vCPUs (AMD EPYC).", "r²SCAN single point with band energies (12 atoms, 5×5×5 k-mesh, bands at 1 k-point): 5 s on 4 vCPUs (Intel Xeon Platinum 8488C).", "HSE06 single point with band energies, 2 runs (12 atoms, 5×5×5 k-mesh): 13 s (bands at 2 k-points) and 15 s (bands at 1 k-point) on 16 vCPUs.", "HSE06 single point, 3 runs (cell with vacuum): from 66 s (36 atoms, 9 k-points) to 56 min (60 atoms, 10 k-points) on 16 vCPUs (AMD EPYC), summing to 92 min.", "Together these used 37 vCPU-hours.", "These runs were for 3 cuts of its faces together."]}}